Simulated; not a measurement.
{"formula": "TlC3H2S", "space_group": "P-1", "property": "band gap under pressure", "method": {"name": "r²SCAN, from cells of slightly less and more volume with the shape and atoms relaxed, at 0 K", "program": "dft", "known_error": "In our tests of r²SCAN on nine mostly stiff crystals without moments, the gap's dE/d ln V was on average 1.0 eV from the measured one and its dE/dP 7 meV per GPa, though a soft crystal's error per GPa can be many times that."}, "notes": ["The slopes leave out spin–orbit coupling, which can change them.", "The remaining notes are on the crystal's structure and ground state.", "The gap in r²SCAN is typically 20 to 30% too narrow, by our tests.", "With spin–orbit coupling a gap in r²SCAN is usually too narrow, so it needn't be nearer the real one than the gap without."], "caution": "Some of these results are doubtful; see the notes after them.", "values": {"gap_slope_with_pressure_meV_per_GPa": -45.4, "gap_slope_with_log_volume_eV": 0.76, "least_direct_gap_slope_with_log_volume_eV": 0.3, "hydrostatic_bulk_modulus_GPa": 16.8}, "structure": {"cell": {"a": 6.598, "b": 6.981, "c": 9.55, "alpha": 71.03, "beta": 86.77, "gamma": 89.52}, "sites": [["Tl", "2i", 0.0426, 0.1181, 0.1377], ["Tl", "2i", 0.4995, 0.384, 0.8578], ["C", "2i", 0.0182, 0.5187, 0.3473], ["C", "2i", 0.1168, 0.3611, 0.6], ["C", "2i", 0.1346, 0.3789, 0.4507], ["C", "2i", 0.3637, 0.8625, 0.5953], ["C", "2i", 0.3782, 0.8824, 0.4457], ["C", "2i", 0.4849, 0.9793, 0.6534], ["H", "2i", 0.2092, 0.2514, 0.6768], ["H", "2i", 0.2567, 0.7531, 0.6684], ["H", "2i", 0.2825, 0.7879, 0.4059], ["H", "2i", 0.2396, 0.2819, 0.4147], ["S", "2i", 0.0407, 0.5401, 0.1577], ["S", "2i", 0.4614, 0.9589, 0.8425]], "relaxed_in": "r²SCAN", "starting_structure": "a measured one from the Crystallography Open Database"}, "ground_state": {"method": "r²SCAN", "program": "dft", "energy_above_hull_meV_per_atom": 143, "band_gap_eV": 1.94, "band_gap_with_spin_orbit_eV": 1.69, "magnetic_order": "none"}, "notes_on_the_results": {"notes": ["With 2% less and more volume (steps of 0.02 in ln V), and the shape and atoms relaxed, the pressure changes by +0.36 and −0.31 GPa, which is a bulk modulus of 16.8 GPa. Each 1% of volume changes a by 0.31%, b by 0.55% and c by 0.14%, and the angles too.", "The r²SCAN gap changes by −16 meV when squeezed and by +15 meV when stretched, so dE/d ln V is 0.76 eV and dE/dP is −45.4 meV per GPa.", "The least direct gap changes by −8 meV when squeezed and by +4 meV when stretched, so its dE/d ln V is 0.30 eV and its dE/dP is −17.7 meV per GPa. The two sides differ, so that slope is rough.", "A slope of under 1 eV in the volume is within the method's error, so even its sign is unsure."]}, "run_times": {"this_property": ["r²SCAN relaxation in a fixed cell, 11 runs (28 atoms, 120 k-points): from 20 s (1 step) to 64 s (6 steps) on 16 vCPUs (AMD EPYC), summing to 7.1 min.", "r²SCAN single point with band energies, 3 runs (28 atoms, 24 k-points): from 10 s (bands at 56 k-points) to 11 s (bands at 80 k-points) on 16 vCPUs (AMD EPYC), summing to 32 s.", "Together these used 2.0 vCPU-hours."]}}